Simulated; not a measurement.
{"formula": "K2TeS4", "space_group": "C2/m", "property": "Bader charges", "method": {"name": "r²SCAN+rVV10, with Bader's analysis of the density", "program": "our DFT code", "known_error": "In our tests on over 100 crystals, our DFT code's and VASP's mean charges of an element differed by 0.01 e in the median, and by about 0.3 e at most, in perchlorates, where our DFT code's match a calculation with all the electrons."}, "notes": ["A Bader charge is not an oxidation state: in a salt it's usually smaller, and in an alloy it also counts how the atoms share the space.", "Our own script averages the atoms' charges, and gives any maximum of the density on a bond between two like atoms of a non-metal or metalloid to those atoms.", "The values leave out spin–orbit coupling.", "The remaining notes are on the crystal's structure and ground state.", "The gap in r²SCAN+rVV10 is typically 20 to 30% too narrow, by our tests."], "structure": {"cell": {"a": 10.257, "b": 7.982, "c": 4.937, "beta": 113.99}, "sites": [["K", "4i", 0.3236, 0, 0.6867], ["Te", "2a", 0, 0, 0], ["S", "8j", 0.0788, 0.243, 0.7153]], "relaxed_in": "r²SCAN+rVV10", "starting_structure": "a calculated one, made by putting other elements into a structure from the Materials Project or the Crystallography Open Database and relaxing it with the learned potential PET-OMat"}, "values": {"mean_charges_e": {"K": 0.82, "Te": 0.52, "S": -0.54}, "mean_basin_volumes_Å3": {"K": 20.4, "Te": 32.2, "S": 27.9}}, "ground_state": {"method": "r²SCAN+rVV10", "program": "our DFT code", "energy_above_hull_meV_per_atom": 12, "magnetic_order": "none"}, "run_times": {"this_property": ["Our DFT code, r²SCAN+rVV10 single point with Bader charges (7 atoms, 245 k-points): 29 s on 4 vCPUs (Intel Xeon)."]}}